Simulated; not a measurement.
{"formula": "Li2UNbO6", "space_group": "P2_1/c", "property": "effective masses", "method": {"name": "r²SCAN+U without spin–orbit coupling or phonons, as the bare bands' conductivity masses, averaged over each edge's carriers at 300 K", "program": "The DFT code and BoltzTraP2 26.3.1"}, "notes": ["A carrier's mass is the harmonic mean over directions.", "The distance to the next band is the least at one k-point, among the states within 0.1 eV of the edge.", "The moments are held in their order, which a real crystal may have lost at 300 K. Another order, even of nearly the same energy, can halve or double a heavy mass.", "Values are capped at 50 mₑ. A heavier mass is only rough, and the interpolation's noise can make it far too light.", "These masses can depend strongly on the U, and with the same U two codes differed by a quarter in one of our tests. Real carriers in such a crystal may hop as small polarons, which are left out.", "In reality an actinide's 5f bands are much changed by spin–orbit coupling and by correlation, which are left out, so the figures for any edge that is made of them are only a rough guide.", "The remaining notes are on the crystal's structure and ground state.", "The ground state's moments on uranium are the spins alone, without the orbital moments that spin–orbit coupling brings. The real moments on uranium, and their order, may be quite different, or they may vanish.", "In our tests on UO₂, CeO₂ and CeF₃, the gap in r²SCAN+U was about 1 to 3 eV too narrow (against the measured gaps in Chen and Kaltsoyannis, J. Phys. Chem. C 126, 11426, 2022; Lukens et al., Chemical Science, 2023; and Itoh et al., Journal of Luminescence, 2009).", "With spin–orbit coupling a gap in r²SCAN+U is usually too narrow, so it needn't be nearer the real one than the gap without.", "r²SCAN+U can choose the wrong magnetic order, or give one to a crystal that really has none."], "caution": "Some of these results are doubtful; see the notes after them.", "structure": {"cell": {"a": 5.311, "b": 5.639, "c": 9.45, "beta": 124.18}, "sites": [["Li", "4e", 0.2487, 0.0199, 0.7463], ["U", "2a", 0, 0, 0], ["Nb", "2d", 0.5, 0, 0.5], ["O", "4e", 0.1264, 0.6765, 0.937], ["O", "4e", 0.2679, 0.1972, 0.9345], ["O", "4e", 0.3892, 0.5373, 0.7613]], "relaxed_in": "r²SCAN+U (U = 1 eV on uranium)", "starting_structure": "a calculated one from the Alexandria database"}, "values": {"electron_mass_mₑ": 1.5, "electron_masses_by_direction_mₑ": {"at 14° from the normal to the ab plane": 1.3, "along b": 1.4, "at 14° from a": 2.1}, "electron_density_of_states_mass_mₑ": 1.5, "effective_density_of_conduction_states_at_300_K_per_cm3": 4.8e+19, "distance_to_the_next_conduction_band_of_its_spin_eV": 0.12, "hole_mass_mₑ": "over 50", "hole_masses_by_direction_mₑ": {"at 8° from the normal to the bc plane": "over 50", "along b": "over 50", "at 8° from c": "over 50"}, "hole_density_of_states_mass_mₑ": 40, "effective_density_of_valence_states_at_300_K_per_cm3": 6.4e+21, "distance_to_the_next_valence_band_of_its_spin_eV": 0.0}, "ground_state": {"method": "r²SCAN+U", "program": "dft", "energy_above_hull_meV_per_atom": 42, "magnetic_order": "antiferromagnetic"}, "notes_on_the_results": {"notes": ["Holes: 1300 mₑ at 8° from the normal to the bc plane, 2300 along b and 4200 at 8° from c, with a harmonic mean of 2100. Their density-of-states mass, with all bands and valleys, is 40.1 mₑ. At the edge's own wavevector, the next band of its spin lies 0.01 eV lower. Among the states within 0.1 eV of the edge, that vertical distance falls to zero.", "The magnetic cell is twice as large as the crystal's primitive cell. That folds the bands, so the next band can be the same one, brought from another wavevector.", "The remaining notes are on the crystal's structure and ground state.", "The ground state's band edges weren't searched for again with spin–orbit coupling, so its gap with that may be too wide."], "on_the_method": {"known_error": "We have no test on magnets or on bands as narrow as its holes', whose masses depend strongly on the functional and the U, and whose real carriers often hop as small polarons."}}, "run_times": {"this_property": ["r²SCAN+U single point with band energies, 5 runs (40 atoms, 96 k-points, spin-polarised): from 2.1 min (bands at 39 k-points) to 9.6 min (bands at 171 k-points) on 16 vCPUs (Intel Xeon), summing to 30 min.", "BoltzTraP2, band interpolation and Boltzmann transport (40 atoms, 16 bands, 436 irreducible k-points): 6 s on 4 vCPUs (Intel Xeon).", "Together these used 8.0 vCPU-hours."]}}